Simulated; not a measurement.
{"formula": "Cs2Rb3TlI6", "space_group": "C2/m", "property": "electric field gradients and quadrupole couplings", "method": {"name": "r²SCAN+rVV10", "program": "dft", "known_error": "In our tests on 74 crystals, 83 quadrupole couplings of various elements lay typically 10% from the measured ones, and within 25% four times in five, though small ones can be far off."}, "notes": ["The gradients are for atoms at rest. Vzz is the tensor's principal value of largest size. A coupling is the size of eQVzz/h, for the isotope's tabulated quadrupole moment Q (Stone, IAEA, INDC(NDS)-0833, 2021). A site's number counts its element's sites in the structure's order.", "Spin–orbit coupling is left out, which can move the gradients at and beside Tl and I. In our tests it moved some heavy elements' by next to nothing, and Bi's in Bi₂Se₃ by over half.", "We haven't compared a gradient at Tl with measurement, so the known error doesn't cover it.", "The remaining notes are on the crystal's structure and ground state.", "Without spin–orbit coupling, the gap in r²SCAN+rVV10 of a halide of Tl or Pb is typically about 10% too narrow.", "With spin–orbit coupling a gap in r²SCAN+rVV10 is usually too narrow, so it needn't be nearer the real one than the gap without."], "caution": "Some of these results are doubtful; see the notes after them.", "values": {"sites": {"Cs": {"Vzz_1e21_V_per_m2": 0.9, "asymmetry": 0.94, "isotope": "133Cs", "quadrupole_coupling_size_MHz": 0.075, "highest_NQR_line_MHz": 0.014}, "Rb1": {"Vzz_1e21_V_per_m2": -1.54, "asymmetry": 0.38, "isotope": "87Rb", "quadrupole_coupling_size_MHz": 4.96, "highest_NQR_line_MHz": 2.54}, "Rb2": {"Vzz_1e21_V_per_m2": 0.69, "asymmetry": 0.92, "isotope": "87Rb", "quadrupole_coupling_size_MHz": 2.21, "highest_NQR_line_MHz": 1.25}, "Tl": {"Vzz_1e21_V_per_m2": 1.48, "asymmetry": 0.76}, "I1": {"Vzz_1e21_V_per_m2": 6.53, "asymmetry": 0.03, "Vzz_axis": "along its bonds to Rb and Tl", "isotope": "127I", "quadrupole_coupling_size_MHz": 109, "highest_NQR_line_MHz": 32.6}, "I2": {"Vzz_1e21_V_per_m2": 0.88, "asymmetry": 0.95, "Vzz_axis": "at 23° to its shortest bond (to Rb)", "isotope": "127I", "quadrupole_coupling_size_MHz": 14.7, "highest_NQR_line_MHz": 3.91}, "I3": {"Vzz_1e21_V_per_m2": -6.77, "asymmetry": 0.04, "Vzz_axis": "along its bonds to Cs and Rb", "isotope": "127I", "quadrupole_coupling_size_MHz": 113, "highest_NQR_line_MHz": 33.8}}}, "structure": {"cell": {"a": 22.73, "b": 5.2, "c": 10.459, "beta": 103.56}, "sites": [["Cs", "4i", 0.3356, 0, 0.1693], ["Rb", "2a", 0, 0, 0], ["Rb", "4i", 0.3311, 0, 0.6635], ["Tl", "2c", 0, 0, 0.5], ["I", "4i", 0.1622, 0, 0.5707], ["I", "4i", 0.1638, 0, 0.0931], ["I", "4i", 0.495, 0, 0.7373]], "relaxed_in": "r²SCAN+rVV10", "starting_structure": "a calculated one from the Alexandria database"}, "ground_state": {"method": "r²SCAN+rVV10", "program": "dft", "energy_above_hull_meV_per_atom": 27, "magnetic_order": "none"}, "notes_on_the_results": {"notes": ["By Löwdin's projections, I1's p orbital along the axis of Vzz holds 1.82 electrons, and the two across it 1.86 each on average; I2's p orbital along the axis of Vzz holds 1.85 electrons, and the two across it 1.86 each on average; I3's p orbital along the axis of Vzz holds 1.87 electrons, and the two across it 1.83 each on average. These counts move charge from anions to cations, so they compare only between sites with like neighbours, and to about 0.03 electron. In our tests an imbalance of under 0.2 electron followed the gradient poorly.", "Where the asymmetry is near 1, Vzz's sign and axis say little."]}, "run_times": {"this_property": ["r²SCAN+rVV10 single point with electric field gradients (12 atoms, 80 k-points): 21 s on 16 vCPUs (Intel Xeon).", "r²SCAN+rVV10 single point (12 atoms, 80 k-points): 35 s on 16 vCPUs (Intel Xeon).", "Together these used 15 vCPU-minutes."]}}